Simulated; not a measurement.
{"film": "amorphous Ga₂O₃", "defect": "none", "method": "Plane-wave PAW DFT in VASP 6.6.1, with the potentials In_d, Ga_d_GW, Zn, O and H, at 450 eV, in a periodic amorphous cell of about 72 metal atoms, made self-consistent at the one k-point (¼, ¼, ¼). Each run begins with a rough one in PBEsol, which in a charged cell gives a BRMIX warning, as it starts from neutral atoms. Every run is a single point at a structure that r²SCAN relaxed in our DFT code, in a cell that a learned potential had quenched. The O K edge is the absorption of X-rays by one O's 1s electron, in the dipole approximation, as the mean of three polarisations. The cell is made self-consistent, without spin, with a whole 1s electron or half of one taken from that O and from the cell, in the meta-GGA r²SCAN or LAK. With that density held, the empty levels are found at four special k-points. A line's energy is its level, plus the cost in total energy of the whole hole in the same functional, plus one constant for each method, which puts crystalline ZnO's highest peak at 537.6 eV, the median of seven published spectra, which span 1.1 eV. Lines are Gaussians, 1 eV wide at half height, and there are no vibrations or excitations of a second electron. Everything is for 528 to 548 eV. The edge is where the cross-section first reaches 0.25 Mb, the mean energy is weighted by it, and a peak is a maximum that stands out by 3% of the highest. An initial-state shift is the depth of r²SCAN's 1s level with no hole, less the mean in the perfect cell. The O were drawn at random. In, Ga and Zn count as bonded to O within 2.65, 2.35 and 2.5 Å, and to H within 2.45, 2.2 and 2.25, and H to O within 1.3.", "film's_making": "The film is modelled by 8 cubic, periodic and stoichiometric cells of 180 atoms, with no surface and no hydrogen of their own. A learned potential cooled each from a melt, at 10 K/ps from 1,900 to 700 K, at no pressure. r²SCAN relaxed the cells to zero pressure, though a cube keeps a shear stress of about 1 GPa, and aged them: it put a vacancy (neutral, and +2) or a proton at each O, or a hydride beside each metal atom, relaxed, undid that and relaxed again, and kept any form that was over 0.04 eV lower with no O–O or metal–metal bond. A wider search can still find lower ones. A sputtered or ALD film isn't made so, and its structure may differ.", "known_errors": "At three sites in r²SCAN with a whole hole, a 3×3×3 mesh in place of the four k-points changed the cross-section by 1% on average, and moved the edge and peaks by at most 0.1 eV, though a faint peak can come or go. No larger cell was tried, and no second code has repeated a spectrum.", "lab_check": "Six measured peaks of crystalline β-Ga₂O₃, In₂O₃ and Mg(OH)₂ were compared with our nearest ones. On the scale that we had fixed beforehand, from the highest peaks of ZnO and MgO, r²SCAN's with a whole hole were 1.0 eV off on average, or 30% of the peaks' spacing, which misses our bar of 15%. That matched different peaks of MgO, so after seeing the spectra we set the scale here on ZnO alone. On it the miss is 0.5 eV (15%) with a whole hole in either functional, which is no fresh test. Half a hole does as well on the oxides, but gives no separate first peak in the hydroxide. The heights weren't checked, and we found no measured spectrum of a film like these or of a defect.", "series": "O K edges: perfect cells of amorphous Ga₂O₃", "cell": {"name": "cell 2", "atoms": "Ga72 O108", "side_Å": 12.88, "film's_density_g/cm³": 5.26}, "atoms": [{"O": "atom 133", "neighbours_(and_how_many_O_each_metal_has)": "Ga at 1.85 Å (4 O), Ga at 1.86 Å (4 O), Ga at 1.88 Å (4 O)", "initial-state_shift_in_r²SCAN_eV": 0.28, "cross-section_in_Mb_at_every_0.5_eV_from_528_eV": {"r²SCAN, whole hole": "0.00 0.00 0.00 0.00 0.00 0.00 0.00 0.00 0.01 0.03 0.14 0.46 1.01 1.27 1.16 1.02 0.83 0.71 0.72 0.79 0.82 0.76 0.72 0.79 0.83 0.78 0.71 0.63 0.52 0.39 0.35 0.35 0.33 0.33 0.36 0.37 0.34 0.35 0.41 0.43 0.41"}, "peaks_in_eV_(and_Mb)": {"r²SCAN, whole hole": "534.5 (1.27), 537.9 (0.82), 539.9 (0.83)", "r²SCAN, half a hole": "535.7 (1.19), 537.9 (0.91), 541.0 (1.02)", "LAK, whole hole": "534.5 (1.23), 537.3 (0.76), 539.9 (0.78)"}, "edge_eV": {"r²SCAN, whole hole": 533.24, "r²SCAN, half a hole": 533.31, "LAK, whole hole": 533.16}, "mean_energy_eV": {"r²SCAN, whole hole": 539.14, "r²SCAN, half a hole": 539.62, "LAK, whole hole": 539.11}}, {"O": "atom 79", "neighbours_(and_how_many_O_each_metal_has)": "Ga at 1.83 Å (4 O), Ga at 1.92 Å (5 O), Ga at 1.93 Å (4 O)", "initial-state_shift_in_r²SCAN_eV": 0.19, "cross-section_in_Mb_at_every_0.5_eV_from_528_eV": {"r²SCAN, whole hole": "0.00 0.00 0.00 0.00 0.00 0.00 0.00 0.01 0.05 0.13 0.34 0.72 1.15 1.17 0.88 0.75 0.78 0.85 0.88 0.81 0.84 1.02 0.99 0.80 0.68 0.59 0.53 0.52 0.45 0.35 0.31 0.31 0.29 0.28 0.33 0.42 0.51 0.53 0.49 0.45 0.42"}, "peaks_in_eV_(and_Mb)": {"r²SCAN, whole hole": "534.2 (1.23), 536.9 (0.88), 538.7 (1.05), 546.4 (0.53)", "r²SCAN, half a hole": "534.5 (0.91), 536.7 (0.92), 538.7 (1.30), 546.3 (0.61)", "LAK, whole hole": "534.2 (1.16), 536.8 (0.82), 538.7 (0.99), 546.3 (0.52)"}, "edge_eV": {"r²SCAN, whole hole": 532.83, "r²SCAN, half a hole": 532.92, "LAK, whole hole": 532.8}, "mean_energy_eV": {"r²SCAN, whole hole": 539.08, "r²SCAN, half a hole": 539.57, "LAK, whole hole": 539.09}}, {"O": "atom 153", "neighbours_(and_how_many_O_each_metal_has)": "Ga at 1.82 Å (4 O), Ga at 1.88 Å (5 O), Ga at 1.97 Å (6 O)", "initial-state_shift_in_r²SCAN_eV": 0.14, "cross-section_in_Mb_at_every_0.5_eV_from_528_eV": {"r²SCAN, whole hole": "0.00 0.00 0.00 0.00 0.00 0.00 0.00 0.01 0.07 0.18 0.31 0.53 0.88 1.29 1.41 1.08 0.84 0.75 0.67 0.60 0.65 0.77 0.85 0.82 0.71 0.65 0.58 0.48 0.46 0.46 0.48 0.50 0.43 0.35 0.29 0.28 0.28 0.29 0.32 0.33 0.36"}, "peaks_in_eV_(and_Mb)": {"r²SCAN, whole hole": "534.8 (1.43), 539.1 (0.86)", "r²SCAN, half a hole": "535.3 (1.33), 538.9 (0.98), 543.2 (0.71)", "LAK, whole hole": "534.8 (1.38), 539.1 (0.83)"}, "edge_eV": {"r²SCAN, whole hole": 532.8, "r²SCAN, half a hole": 533.0, "LAK, whole hole": 532.71}, "mean_energy_eV": {"r²SCAN, whole hole": 538.83, "r²SCAN, half a hole": 539.33, "LAK, whole hole": 538.79}}, {"O": "atom 88", "neighbours_(and_how_many_O_each_metal_has)": "Ga at 1.90 Å (4 O), Ga at 1.93 Å (5 O), Ga at 1.93 Å (4 O)", "initial-state_shift_in_r²SCAN_eV": 0.47, "cross-section_in_Mb_at_every_0.5_eV_from_528_eV": {"r²SCAN, whole hole": "0.00 0.00 0.00 0.00 0.00 0.00 0.00 0.01 0.05 0.13 0.40 0.87 1.30 1.41 1.07 0.75 0.79 1.06 1.06 0.79 0.71 0.75 0.79 0.76 0.62 0.47 0.43 0.41 0.37 0.29 0.23 0.22 0.24 0.27 0.29 0.32 0.37 0.40 0.37 0.35 0.35"}, "peaks_in_eV_(and_Mb)": {"r²SCAN, whole hole": "534.3 (1.43), 536.7 (1.12), 539.1 (0.79), 546.5 (0.40)", "r²SCAN, half a hole": "534.6 (1.15), 536.8 (1.25), 539.3 (1.02), 546.1 (0.42)", "LAK, whole hole": "534.3 (1.40), 536.6 (1.07), 538.6 (0.75), 546.4 (0.39)"}, "edge_eV": {"r²SCAN, whole hole": 532.78, "r²SCAN, half a hole": 532.87, "LAK, whole hole": 532.76}, "mean_energy_eV": {"r²SCAN, whole hole": 538.45, "r²SCAN, half a hole": 538.86, "LAK, whole hole": 538.44}}, {"O": "atom 84", "neighbours_(and_how_many_O_each_metal_has)": "Ga at 1.83 Å (4 O), Ga at 1.87 Å (4 O), Ga at 1.92 Å (5 O)", "initial-state_shift_in_r²SCAN_eV": -0.16, "cross-section_in_Mb_at_every_0.5_eV_from_528_eV": {"r²SCAN, whole hole": "0.00 0.00 0.00 0.00 0.00 0.00 0.00 0.00 0.02 0.08 0.24 0.55 0.85 0.99 1.01 0.95 0.85 0.90 0.92 0.87 0.78 0.70 0.75 0.74 0.64 0.64 0.72 0.75 0.67 0.58 0.54 0.46 0.38 0.36 0.37 0.37 0.36 0.34 0.34 0.37 0.36"}, "peaks_in_eV_(and_Mb)": {"r²SCAN, whole hole": "534.9 (1.01), 536.8 (0.92), 539.2 (0.76), 541.4 (0.76)", "r²SCAN, half a hole": "535.3 (1.00), 537.4 (1.05), 541.3 (0.94)", "LAK, whole hole": "534.9 (0.98), 539.2 (0.73), 541.4 (0.74)"}, "edge_eV": {"r²SCAN, whole hole": 533.02, "r²SCAN, half a hole": 533.06, "LAK, whole hole": 532.97}, "mean_energy_eV": {"r²SCAN, whole hole": 539.24, "r²SCAN, half a hole": 539.77, "LAK, whole hole": 539.21}}, {"O": "atom 166", "neighbours_(and_how_many_O_each_metal_has)": "Ga at 1.86 Å (4 O), Ga at 1.88 Å (4 O), Ga at 1.94 Å (6 O)", "initial-state_shift_in_r²SCAN_eV": 0.52, "cross-section_in_Mb_at_every_0.5_eV_from_528_eV": {"r²SCAN, whole hole": "0.00 0.00 0.00 0.00 0.00 0.00 0.00 0.00 0.01 0.06 0.22 0.47 0.72 1.03 1.18 1.20 1.14 0.99 0.82 0.76 0.92 1.11 0.98 0.77 0.65 0.55 0.47 0.44 0.44 0.42 0.37 0.33 0.30 0.30 0.34 0.35 0.33 0.33 0.36 0.35 0.31"}, "peaks_in_eV_(and_Mb)": {"r²SCAN, whole hole": "535.5 (1.20), 538.5 (1.11), 545.3 (0.36), 547.1 (0.37)", "r²SCAN, half a hole": "536.2 (1.25), 538.5 (1.32), 546.8 (0.43)", "LAK, whole hole": "535.6 (1.19), 538.5 (1.03), 545.3 (0.35), 547.1 (0.36)"}, "edge_eV": {"r²SCAN, whole hole": 533.07, "r²SCAN, half a hole": 533.13, "LAK, whole hole": 533.04}, "mean_energy_eV": {"r²SCAN, whole hole": 538.88, "r²SCAN, half a hole": 539.38, "LAK, whole hole": 538.86}}, {"O": "atom 93", "neighbours_(and_how_many_O_each_metal_has)": "Ga at 1.97 Å (4 O), Ga at 2.00 Å (5 O), Ga at 2.03 Å (5 O), Ga at 2.24 Å (5 O)", "initial-state_shift_in_r²SCAN_eV": 0.6, "cross-section_in_Mb_at_every_0.5_eV_from_528_eV": {"r²SCAN, whole hole": "0.00 0.00 0.00 0.00 0.00 0.00 0.00 0.00 0.03 0.14 0.55 1.23 1.69 1.42 0.81 0.59 0.66 0.66 0.60 0.59 0.67 0.73 0.64 0.56 0.64 0.75 0.78 0.71 0.61 0.57 0.55 0.52 0.45 0.37 0.33 0.32 0.31 0.30 0.29 0.28 0.27"}, "peaks_in_eV_(and_Mb)": {"r²SCAN, whole hole": "534.0 (1.70), 536.2 (0.67), 538.4 (0.73), 540.9 (0.78)", "r²SCAN, half a hole": "534.3 (1.55), 538.1 (0.78), 541.0 (0.99)", "LAK, whole hole": "533.9 (1.67), 536.0 (0.65), 538.4 (0.69), 541.0 (0.73)"}, "edge_eV": {"r²SCAN, whole hole": 532.68, "r²SCAN, half a hole": 532.66, "LAK, whole hole": 532.61}, "mean_energy_eV": {"r²SCAN, whole hole": 538.71, "r²SCAN, half a hole": 539.13, "LAK, whole hole": 538.68}}, {"O": "atom 103", "neighbours_(and_how_many_O_each_metal_has)": "Ga at 1.83 Å (4 O), Ga at 1.91 Å (5 O), Ga at 1.93 Å (6 O)", "initial-state_shift_in_r²SCAN_eV": 0.01, "cross-section_in_Mb_at_every_0.5_eV_from_528_eV": {"r²SCAN, whole hole": "0.00 0.00 0.00 0.00 0.00 0.00 0.00 0.01 0.03 0.08 0.22 0.51 0.93 1.26 1.32 1.15 0.87 0.74 0.76 0.77 0.77 0.78 0.78 0.74 0.64 0.53 0.50 0.60 0.61 0.52 0.47 0.47 0.47 0.38 0.31 0.30 0.30 0.29 0.26 0.26 0.30"}, "peaks_in_eV_(and_Mb)": {"r²SCAN, whole hole": "534.8 (1.33), 538.8 (0.78), 541.8 (0.63)", "r²SCAN, half a hole": "535.4 (1.33), 538.6 (1.01), 541.6 (0.79)", "LAK, whole hole": "534.9 (1.31), 541.8 (0.60)"}, "edge_eV": {"r²SCAN, whole hole": 533.06, "r²SCAN, half a hole": 533.19, "LAK, whole hole": 533.03}, "mean_energy_eV": {"r²SCAN, whole hole": 538.86, "r²SCAN, half a hole": 539.38, "LAK, whole hole": 538.81}}], "mean_spectrum_of_those_atoms": {"cross-section_in_Mb_at_every_0.5_eV_from_528_eV": {"r²SCAN, whole hole": "0.00 0.00 0.00 0.00 0.00 0.00 0.00 0.01 0.03 0.10 0.30 0.67 1.07 1.23 1.10 0.94 0.85 0.83 0.80 0.75 0.77 0.83 0.81 0.75 0.68 0.62 0.59 0.57 0.52 0.45 0.41 0.40 0.36 0.33 0.33 0.34 0.35 0.35 0.36 0.35 0.35", "r²SCAN, half a hole": "0.00 0.00 0.00 0.00 0.00 0.00 0.00 0.01 0.05 0.12 0.26 0.48 0.76 0.94 1.04 1.07 1.01 0.97 0.93 0.89 0.93 0.99 0.96 0.92 0.85 0.80 0.81 0.79 0.69 0.62 0.59 0.54 0.46 0.42 0.41 0.41 0.41 0.42 0.41 0.41 0.40", "LAK, whole hole": "0.00 0.00 0.00 0.00 0.00 0.00 0.00 0.01 0.04 0.12 0.33 0.69 1.05 1.18 1.07 0.92 0.85 0.82 0.77 0.71 0.73 0.78 0.76 0.70 0.64 0.59 0.56 0.55 0.50 0.44 0.41 0.39 0.36 0.33 0.33 0.34 0.34 0.35 0.35 0.34 0.34"}, "peaks_in_eV_(and_Mb)": {"r²SCAN, whole hole": "534.5 (1.23), 538.6 (0.83)", "r²SCAN, half a hole": "535.4 (1.07), 538.5 (0.99)", "LAK, whole hole": "534.4 (1.18), 538.6 (0.78)"}, "edge_eV": {"r²SCAN, whole hole": 532.9, "r²SCAN, half a hole": 532.98, "LAK, whole hole": 532.85}, "mean_energy_eV": {"r²SCAN, whole hole": 538.9, "r²SCAN, half a hole": 539.38, "LAK, whole hole": 538.87}}, "run_times": ["r²SCAN ground state, with core levels and field gradients, in VASP (180 atoms): 594 s on 16 vCPUs (AMD EPYC).", "r²SCAN single point with a core hole, and its absorption at that density, in VASP, 8 runs (180 atoms): 1,346 to 2,713 s each on 16 vCPUs (AMD EPYC, Intel Xeon).", "r²SCAN single point with half a core hole, and its absorption at that density, in VASP, 8 runs (180 atoms): 1,313 to 3,519 s each on 16 vCPUs (AMD EPYC, Intel Xeon).", "LAK single point with a core hole, and its absorption at that density, in VASP, 8 runs (180 atoms): 1,410 to 3,271 s each on 16 vCPUs (AMD EPYC, Intel Xeon).", "LAK ground state, with core levels and field gradients, in VASP (180 atoms): 1,126 s on 16 vCPUs (AMD EPYC)."]}